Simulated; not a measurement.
{"formula": "Ca2PtGa12", "space_group": "P4/mmm", "property": "electric field gradients and quadrupole couplings", "method": {"name": "r²SCAN", "program": "dft", "known_error": "In our tests on 74 crystals, 83 quadrupole couplings of various elements lay typically 10% from the measured ones, and within 25% four times in five, though small ones can be far off."}, "notes": ["Spin–orbit coupling is left out, which can move the gradients at and beside Pt. In our tests it moved some heavy elements' by next to nothing, and Bi's in Bi₂Se₃ by over half."], "caution": "Some of these results are doubtful; see the notes after them.", "values": {"sites": null}, "structure": {"cell": {"a": 4.257, "c": 15.958}, "sites": [["Ca", "2g", 0, 0, 0.2496], ["Pt", "1a", 0, 0, 0], ["Ga", "2h", 0.5, 0.5, 0.183], ["Ga", "2h", 0.5, 0.5, 0.3357], ["Ga", "4i", 0, 0.5, 0.0897], ["Ga", "4i", 0, 0.5, 0.4229]], "relaxed_in": "r²SCAN", "starting_structure": "a calculated one from the Alexandria database"}, "ground_state": {"method": "r²SCAN", "program": "dft", "energy_above_hull_meV_per_atom": 4, "magnetic_order": "none"}, "notes_on_the_results": {"notes": ["The gradients are for atoms at rest. Vzz is the tensor's principal value of largest size, in 10²¹ V/m², and η its asymmetry. A site's number counts its element's sites in the structure's order. None is given as a value, since a gradient at Pt didn't settle.", "The gradient at Pt didn't settle, since its Vzz of about +0.30 changes by 0.69 on a coarser mesh of k-points.", "Vzz at other sites: Ca +0.84, Ga1 −1.77, Ga2 −2.60, Ga3 +6.06, Ga4 −8.61 (with η = 0.89, so of unsure sign).", "At another element's site that isn't called unsure, a coarser mesh of k-points may change the gradient by up to a quarter, or by 0.04 × 10²¹ V/m² where it is small.", "The remaining notes are on the crystal's structure and ground state.", "The crystal's relaxation began in space group P4/nbm with 30 atoms in the primitive cell, and ended within 0.03 Å of the higher symmetry of space group P4/mmm."]}, "run_times": {"this_property": ["r²SCAN single point with electric field gradients (15 atoms, 676 k-points, 800 eV cutoff): 55 s on 16 vCPUs (Intel Xeon).", "r²SCAN single point with electric field gradients (15 atoms, 288 k-points, 800 eV cutoff): 2.1 min on 4 vCPUs (Intel Xeon).", "Together these used 23 vCPU-minutes."]}}